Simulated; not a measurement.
{"formula": "Cs2CeSnS4", "space_group": "P2/m", "property": "effective masses", "method": {"name": "r²SCAN+rVV10 without spin–orbit coupling or phonons, as the bare bands' conductivity masses, averaged over each edge's carriers at 300 K", "program": "The DFT code and BoltzTraP2 26.3.1"}, "notes": ["A carrier's mass is the harmonic mean over directions.", "The distance to the next band is the least at one k-point, among the states within 0.1 eV of the edge.", "Spin–orbit coupling on its heavy atoms can change the masses markedly.", "Values are capped at 50 mₑ. A heavier mass is only rough, and the interpolation's noise can make it far too light.", "Coordinates of k are in the reciprocal axes of the conventional cell.", "The remaining notes are on the crystal's structure and ground state.", "r²SCAN leaves the 4f electron of trivalent Ce at the Fermi level, which can make an insulator a metal. A partly filled 4f shell has several states in r²SCAN, and a calculation can end in one that is up to 0.1 eV per atom above the lowest.", "The ground state's two gaps alone don't show whether spin–orbit coupling has inverted the bands.", "With spin–orbit coupling a gap in r²SCAN+rVV10 is usually too narrow, unless the bands are inverted, so it needn't be nearer the real one than the gap without."], "caution": "Some of these results are doubtful; see the notes after them.", "values": {"electron_mass_mₑ": 16, "electron_masses_by_direction_mₑ": {"along b": 5.7, "at 3° from [101]": "over 50", "at 5° from [10−1]": "over 50"}, "electron_density_of_states_mass_mₑ": 21, "effective_density_of_conduction_states_at_300_K_per_cm3": 2.3e+21, "conduction_bottom_at": "zone-boundary point k = (0.5, 0.5, 0)", "distance_to_the_next_conduction_band_eV": 0.0, "hole_mass_mₑ": 1.1, "hole_masses_by_direction_mₑ": {"at 4° from a": 0.51, "along b": 2.1, "at 4° from the normal to the ab plane": 4.0}, "hole_density_of_states_mass_mₑ": 2.1, "effective_density_of_valence_states_at_300_K_per_cm3": 7.4e+19, "valence_top_at": "zone-boundary point k = (0.5, 0, 0)", "distance_to_the_next_valence_band_eV": 1.37}, "structure": {"cell": {"a": 7.314, "b": 4.178, "c": 8.239, "beta": 106.52}, "sites": [["Cs", "1a", 0, 0, 0], ["Cs", "1e", 0.5, 0.5, 0], ["Ce", "1f", 0, 0.5, 0.5], ["Sn", "1g", 0.5, 0, 0.5], ["S", "2m", 0.2178, 0, 0.6826], ["S", "2n", 0.2544, 0.5, 0.3166]], "relaxed_in": "r²SCAN+rVV10", "starting_structure": "a calculated one from the Alexandria database"}, "ground_state": {"method": "r²SCAN+rVV10", "program": "dft", "energy_above_hull_meV_per_atom": 83, "magnetic_order": "none"}, "notes_on_the_results": {"notes": ["Electrons, whose edge lies at the zone-boundary point k = (0.5, 0.5, 0): 5.65 mₑ along b, 140 at 3° from [101] and 1100 at 5° from [10−1], with a harmonic mean of 16.2. Their density-of-states mass, with all bands and valleys, is 20.6 mₑ. At the edge's own wavevector, the next band lies 0.01 eV higher. Among the states within 0.1 eV of the edge, that vertical distance falls to zero.", "HSE06 puts the conduction bottom at zone-boundary point k = (0, 0.5, 0.5), so the electrons' masses may differ from these.", "HSE06 puts the valence top at zone-boundary point k = (0, 0.5, 0.5), so the holes' masses may differ from these.", "The gap of these bands, 0.29 eV, is well under HSE06's with spin–orbit coupling, 0.82, so their edges may be other states than the real ones, or have other shapes.", "The conduction band may be cerium's 4f, which r²SCAN misplaces.", "The remaining notes are on the crystal's structure and ground state.", "In r²SCAN+rVV10, a gap as narrow as this crystal's is often half the real one, or less.", "Its Ce comes out tetravalent, with no moment, which is doubtful in a compound without N, O, F or Cl: in our tests Ce was trivalent in all 30 such compounds that had a gap and a measured structure, though most of their formulas ask for that. So the real crystal, if it exists, may have moments on Ce, and then a narrower gap or none, whatever the method's usual error."], "on_the_method": {"known_error": "We have no test on bands as narrow as its electrons', whose masses depend strongly on the functional, and whose real carriers often hop as small polarons."}}, "run_times": {"this_property": ["r²SCAN+rVV10 single point with band energies, 5 runs (8 atoms, 100 k-points): from 10 s (bands at 64 k-points) to 32 s (bands at 320 k-points) on 16 vCPUs (Intel Xeon), summing to 85 s.", "BoltzTraP2, band interpolation and Boltzmann transport (8 atoms, 7 bands, 568 irreducible k-points): 7 s on 4 vCPUs (AMD EPYC).", "Together these used 23 vCPU-minutes."]}}